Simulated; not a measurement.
{"formula": "BiOBr", "space_group": "P4/nmm", "property": "the optical frequencies, with the atoms that move in each", "method": {"name": "lattice dynamics at Γ, starting from the crystal as relaxed in vdW-DF2", "program": "VASP 6.6.1", "run_in": "vdW-DF2", "as_run": ["VASP calculated the vibrations at Γ from displacements in vdW-DF2, for the relaxed crystal."], "in_general": "The harmonic frequencies at the zone centre of the primitive cell are calculated in the ground state's own method and magnetic order, for a metal or an insulator. They leave out the longitudinal shift, anharmonicity and the rest of the zone, so they can't show that a crystal is stable. Against 15 or more crystals' measurements, r²SCAN's and HSE06's highest frequency was typically 2 or 3% off, more if soft. Our DFT code gives the force constants, or VASP the forces on displaced atoms, from which our own scripts take them. The scripts impose the crystal's symmetry and the acoustic sum rule, and find the modes."}, "notes": ["VASP calculated the vibrations at Γ from displacements in vdW-DF2, for the relaxed crystal."], "structure": {"origin_choice": 2, "cell": {"a": 4.05, "c": 8.704}, "sites": [["Bi", "2c", 0.25, 0.25, 0.1477], ["O", "2a", 0.75, 0.25, 0], ["Br", "2c", 0.25, 0.25, 0.6615]], "relaxed_in": "vdW-DF2", "starting_structure": "a measured one from the Crystallography Open Database"}, "values": {"lowest_optical_vibration_at_Γ_in_cm⁻¹": 40, "highest_vibration_at_Γ_without_the_longitudinal_shift_in_cm⁻¹": 423}, "notes_on_the_results": {"notes": ["Optical vibrations at Γ in cm⁻¹, each with the element that has the largest share of its kinetic energy: 40 (×2, 70% Br), 55 (×2, 85% Bi), 71 (×2, 85% Br), 98 (73% Br), 103 (83% Br), 149 (83% Bi), 234 (×2, 94% O), 338 (100% O), 393 (×2, 100% O), 423 (94% O). In a polar crystal these are the transverse frequencies.", "Each element's frequency in cm⁻¹, if one of its atoms moved in every primitive cell, all in step, with the other atoms held, as a root mean square over sites and directions: Bi 84, O 340 and Br 78. The root mean square of all the frequencies at Γ, with the three acoustic ones as zero, is 207 cm⁻¹."]}, "run_times": {"this_calculation": ["VASP, vdW-DF2 forces in one displaced cell for Γ phonons, 8 runs (6 atoms, 100 k-points): 47 to 83 s each on 16 vCPUs, summing to 8.1 min."]}}